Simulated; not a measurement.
{"formula": "Rb2PrPuO6", "space_group": "Fm-3m", "property": "refractive index and optical absorption", "method": {"name": "r²SCAN by independent particles, moved to HSE06's gap, without excitons, local fields, phonons or spin–orbit coupling", "program": "our DFT code", "known_error": "We have no test on magnets or with 4f electrons held in the core, and in our tests on 54 other crystals with direct gaps over 1.2 eV, it missed the refractive index measured below the gap by 3% on average."}, "notes": ["Spin–orbit coupling, which is left out, splits a partly filled f shell, and may change the gap and this spectrum markedly.", "The onsets share the error of HSE06's gap. We have no test on such magnets, and in our tests on four magnetic dioxides of actinides HSE06 missed the measured gap by 0.3 eV on average.", "The remaining notes are on the crystal's structure and ground state.", "Pr is calculated as trivalent, with its 4f electrons held in the core, so their moment and levels are left out. Its PAW file is pslibrary's, regenerated with an added f projector that was set by agreement with VASP.", "A partly filled 5f shell has several states in r²SCAN, and a calculation can end in one that is up to 0.1 eV per atom above the lowest, with another gap and another ranking of the magnetic orders.", "r²SCAN puts the filled 5f levels of plutonium too high and the empty ones too low, so the real gap may be much wider than r²SCAN's, as it was by 1.5 to 2 eV in our tests of three dioxides.", "With spin–orbit coupling a gap in r²SCAN is usually too narrow, so it needn't be nearer the real one than the gap without.", "The ground state's values with spin–orbit coupling are our DFT code's without it, plus the changes that VASP finds in r²SCAN, since our DFT code can't add it with our PAW files that hold 4f electrons in the core.", "r²SCAN can choose the wrong magnetic order, or give one to a crystal that really has none."], "caution": "Some of these results are doubtful; see the notes after them.", "structure": {"cell": {"a": 8.784}, "sites": [["Rb", "8c", 0.25, 0.25, 0.25], ["Pr", "4a", 0, 0, 0], ["Pu", "4b", 0.5, 0.5, 0.5], ["O", "24e", 0.2714, 0, 0]], "relaxed_in": "r²SCAN", "starting_structure": "a calculated one from the Alexandria database"}, "values": {"refractive_index_at_long_wavelengths": 2.13, "electronic_permittivity": 4.52, "refractive_index_at_589_nm": 2.25, "abbe_number": 11, "onset_of_direct_absorption_at_1_per_μm_eV": 3.28, "onset_above_band_gap_eV": 0.02, "onset_of_direct_absorption_at_10_per_μm_eV": 3.31, "direct_absorption_at_589_nm_per_μm": 0, "efficiency_of_an_ideal_solar_cell_0.5_μm_thick_by_direct_absorption_percent": 2.4}, "ground_state": {"method": "r²SCAN", "program": "our DFT code", "energy_above_hull_meV_per_atom": 0, "magnetic_order_without_4f_moments": "antiferromagnetic"}, "notes_on_the_results": {"notes": ["Every transition is moved up by 1.08 eV, which makes the least direct gap 3.28 eV, as in HSE06. The band gap in HSE06 is 3.26 eV, and without phonons nothing is absorbed between the two.", "The transition across r²SCAN's least direct gap is weak: its Kane energy 2|p|²/m is 0.02 eV, as a mean over polarisations. Several states lie at each end, and the Kane energy is summed over those at one end. The first transition at that point whose mean Kane energy is 1 eV or more lies 2.49 eV higher. But absorption is strong just above that gap, so the transition across the least direct gap doesn't describe the edge.", "Up to 10 eV, the mean ε₂, smoothed by 0.1 eV, has 6 peaks, of which the lowest in energy and the most prominent are 5.5 at 3.6 eV, 3.6 at 4.5 eV, 8.3 at 6.0 eV and 5.0 at 6.9 eV.", "In a magnet one shift for all transitions is crude, and those within an ion's own shell, which colour many such crystals, are missing. With Pu, spin–orbit coupling could lower the edge by anything from almost nothing to about 1.2 eV, and no value from this spectrum is corrected for that. If p, d or f levels of Pu form a band edge, spin–orbit coupling mixes them, which can brighten a weak or forbidden transition, though not one that parity forbids. The 4f electrons of Pr are held in the core, so every transition from or to them is missing, and the real crystal can absorb light below these onsets. r²SCAN misplaces the f levels of Pu, so the transitions from or to them are unreliable.", "The order of its spins splits polarisations that the given structure makes alike, so the spread of the onsets is unsure, and the birefringence may owe something to that order.", "The remaining notes are on the crystal's structure and ground state.", "Pr's filled 4f level can really lie above the anions' bands, and narrow the gap greatly. Pr is really tetravalent in oxides such as PrO₂, but is held trivalent here. By this crystal's formula, its anions need more than three electrons from each Pr, so it may really hold Pr⁴⁺, with another gap, a smaller volume and a lower energy.", "The ground state's moments on plutonium are the spins alone, without the orbital moments that spin–orbit coupling brings. The real moments on plutonium, and their order, may be quite different, or they may vanish.", "The ground state's band edges weren't searched for again with spin–orbit coupling, so its gap with that may be too wide."]}, "run_times": {"this_property": ["Our DFT code, HSE06 single point with band energies, 2 runs (20 atoms, 25 k-points, bands at 8 k-points, spin-polarised): 6.2 to 7.6 min each on 16 vCPUs (Intel Xeon).", "Our DFT code, PBEsol+U single point, 2 runs (20 atoms, 16 k-points, spin-polarised): 8 to 15 s each on 4 vCPUs (Intel Xeon).", "Our DFT code, PBEsol+U search for the lowest filling of the orbitals (20 atoms, 16 k-points, spin-polarised, light settings): 41 s on 4 vCPUs (Intel Xeon).", "Our DFT code, r²SCAN single point with independent-particle optics, 2 runs (20 atoms, 108 k-points, spin-polarised): 23 s (1 k-point for the optics, 65 empty bands) and 3.1 min (103 empty bands, k·p interpolation between the k-points) on 16 vCPUs (Intel Xeon).", "Together these used 4.7 vCPU-hours."]}}